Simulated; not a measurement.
{"formula": "Ca2Rh3GaGe4", "space_group": "P-4m2", "property": "electric field gradients and quadrupole couplings", "method": {"name": "r²SCAN", "program": "dft", "known_error": "In our tests on 74 crystals, 83 quadrupole couplings of various elements lay typically 10% from the measured ones, and within 25% four times in five, though small ones can be far off."}, "notes": ["The gradients are for atoms at rest. Vzz is the tensor's principal value of largest size. A coupling is the size of eQVzz/h, for the isotope's tabulated quadrupole moment Q (Stone, IAEA, INDC(NDS)-0833, 2021). A site's number counts its element's sites in the structure's order."], "values": {"sites": {"Ca": {"Vzz_1e21_V_per_m2": 1.41, "asymmetry": 0.28, "isotope": "43Ca", "quadrupole_coupling_size_MHz": 1.39, "highest_NQR_line_MHz": 0.296}, "Rh1": {"Vzz_1e21_V_per_m2": null}, "Rh2": {"Vzz_1e21_V_per_m2": -3.82, "asymmetry": 0.35}, "Ga": {"Vzz_1e21_V_per_m2": -2.0, "asymmetry": 0.0, "Vzz_axis": "along c", "isotope": "69Ga", "quadrupole_coupling_size_MHz": 8.26, "highest_NQR_line_MHz": 4.13}, "Ge1": {"Vzz_1e21_V_per_m2": -6.23, "asymmetry": 0.0, "isotope": "73Ge", "quadrupole_coupling_size_MHz": 29.5, "highest_NQR_line_MHz": 4.92}, "Ge2": {"Vzz_1e21_V_per_m2": -6.48, "asymmetry": 0.0, "isotope": "73Ge", "quadrupole_coupling_size_MHz": 30.7, "highest_NQR_line_MHz": 5.12}, "Ge3": {"Vzz_1e21_V_per_m2": 3.85, "asymmetry": 0.16, "isotope": "73Ge", "quadrupole_coupling_size_MHz": 18.2, "highest_NQR_line_MHz": 3.03}}}, "structure": {"cell": {"a": 4.156, "c": 10.532}, "sites": [["Ca", "2g", 0, 0.5, 0.2539], ["Rh", "1a", 0, 0, 0], ["Rh", "2g", 0, 0.5, 0.6248], ["Ga", "1b", 0.5, 0.5, 0], ["Ge", "1c", 0.5, 0.5, 0.5], ["Ge", "1d", 0, 0, 0.5], ["Ge", "2g", 0, 0.5, 0.858]], "relaxed_in": "r²SCAN", "starting_structure": "a calculated one from the Alexandria database"}, "ground_state": {"method": "r²SCAN", "program": "dft", "energy_above_hull_meV_per_atom": 115, "magnetic_order": "none"}, "notes_on_the_results": {"notes": ["In 10²¹ V/m², Vzz comes out as +0.11 (asymmetry 0.00) at Rh1. That isn't given as a value, since it changes much with the k-points.", "By Löwdin's projections, Ga's p orbital along the axis of Vzz holds 0.78 electrons, and the two across it 0.73 each on average. These counts move charge from anions to cations, so they compare only between sites with like neighbours, and to about 0.03 electron. In our tests an imbalance of under 0.2 electron followed the gradient poorly.", "At Ca, Rh2, Ge1, Ge2 and Ge3, a coarser mesh of k-points may change the gradient by up to a quarter, or by 0.04 × 10²¹ V/m² where it is small."]}, "run_times": {"this_property": ["r²SCAN single point with electric field gradients (10 atoms, 2,250 k-points): 30 s on 16 vCPUs (AMD EPYC).", "r²SCAN single point with electric field gradients (10 atoms, 968 k-points): 88 s on 4 vCPUs (Intel Xeon).", "r²SCAN single point (10 atoms, 486 k-points): 57 s on 4 vCPUs (Intel Xeon).", "Together these used 18 vCPU-minutes."]}}